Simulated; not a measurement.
{"formula": "SrGe2", "space_group": "P-3m1", "property": "relaxed structure and ground state", "method": {"name": "r²SCAN", "program": "VASP 6.6.1", "in_general": "The crystal is relaxed with density functional theory in VASP, a plane-wave PAW code, using r²SCAN, a meta-GGA functional, with spin. DFT starts from a learned potential's guess (PET-MAD or PET-OMat) where that lies near the starting structure, and from the starting structure too where the guess goes far. A few collinear magnetic orders are tried wherever a moment survives, and the relaxation keeps the starting symmetry unless such an order lowers it. All this is at 0 K, for perfectly ordered crystals, without zero-point energy, spin–orbit coupling, a Hubbard U or long-range dispersion forces. VASP gives the energies, forces and stresses, and our own optimiser moves the atoms and the cell, with the stress corrected for the finite cutoff."}, "values": {"volume_Å3_per_atom": 25.36, "density_g_per_cm3": 5.08, "formation_energy_eV_per_atom": -0.577, "cohesive_energy_eV_per_atom": 3.75, "band_gap_eV": 0.0, "magnetic_order": "none"}, "structure": {"cell": {"a": 4.122, "c": 5.169}, "sites": [["Sr", "1a", 0, 0, 0], ["Ge", "2d", "1/3", "2/3", 0.4043]], "relaxed_in": "r²SCAN", "starting_structure": "a measured one from the Crystallography Open Database", "before_relaxation": {"space_group": "P-3m1", "cell": {"a": 4.104, "c": 5.165}, "sites": [["Sr", "1a", 0, 0, 0], ["Ge", "2d", "1/3", "2/3", 0.406]]}}, "measured": ["Measured at an unlisted temperature: a = 4.104 Å and c = 5.165 Å (Zeitschrift für Naturforschung B 34, 524, 1979; COD 7221212). That crystal was made under high pressure. The relaxed volume is 1.0% larger. In the measured cell, the relaxed fractional coordinates put every atom within 0.01 Å of its measured place."], "notes_on_the_results": {"notes": ["Relaxed SrGe₂: space group P-3m1, 3 atoms in the primitive cell, 25.36 Å³ per atom, 5.08 g/cm³", "Neighbours: Sr has 6 Ge at 3.17 Å [octahedron, angles 81 to 99°]. Ge has 3 Ge at 2.58 Å and 3 Sr at 3.17 Å.", "Formation energy: −0.577 eV per atom, from fcc Sr (space group Fm-3m, ferromagnetic in r²SCAN, unlike the real metal; the moments lower it by about 8 meV per atom) and Ge (space group Fd-3m).", "Magnetism: no moments survive from a start with parallel spins.", "Band gap (r²SCAN): none, as the valence and conduction bands overlap, by at least 0.35 eV. The density of states at the Fermi level, averaged over about 0.1 eV, is 0.09 per eV per atom."]}, "run_times": {"this_calculation": ["VASP, r²SCAN single point (3 atoms, 72 k-points, spin-polarised, light settings): 30 s on 4 vCPUs (Intel Xeon).", "The learned potential PET-OMat, finite-difference Hessian to precondition DFT's relaxation, 3 runs (3 atoms): 9 to 11 s each on 4 vCPUs (Intel Xeon), summing to 29 s.", "VASP, r²SCAN relaxation, 2 runs (3 atoms): 70 s (144 k-points, 3 steps) and 1.9 min (288 k-points, 4 steps) on 4 vCPUs (Intel Xeon).", "VASP, r²SCAN relaxation (3 atoms, 1,764 k-points, 3 steps): 2.3 min on 16 vCPUs (AMD EPYC).", "VASP, r²SCAN single point with band energies (3 atoms, 800 k-points, bands at 875 k-points): 8.8 min on 4 vCPUs (Intel Xeon).", "Together these used 88 vCPU-minutes."]}}